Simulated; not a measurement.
{"formula": "Sr2CaZn2Ge2", "space_group": "R-3m", "property": "orbital make-up of the electronic states", "method": {"name": "r²SCAN+rVV10, with Löwdin's projections of the states", "program": "our DFT code", "known_error": "In our tests on 61 crystals, our DFT code and VASP agreed within 0.05 eV on a centre and 1 point on a share nine times in ten, but another choice of orbitals often changes a share by 10 to 60% of itself, and typically moves a centre by 0.1 eV, or by 0.3 for an early metal's d and 0.7 for a metal's p."}, "notes": ["Our DFT code projects the states on free atoms' orbitals, made orthogonal by Löwdin's method, and our own script averages over energy, so counts and shares are approximate.", "A shell's centre is the mean energy of the middle 80% of its filled states, over all its element's atoms, and its marks are the means around their 10% and 90% points. Its count includes its share of the bonds, so a formally empty shell has one too.", "In our tests against measurement (in arXiv:1505.05245 and arXiv:2007.11150), r²SCAN put the d states of Zn and Cd 1.6 to 3.2 eV too high.", "Energies are from the Fermi level, and states are counted down to −17 eV. A shell may have gaps between its marks, so its centre is a mean and needn't be a level. Weight in a distant band can pull a mark far out, and the centre too.", "Densities of states are of both spins, and are converged to about 5%, except beside narrow peaks and in dips. Those at the Fermi level are averaged over about 0.1 eV, so beside a steep edge they take in its tail.", "The rest of the states lies in shells that aren't named, such as most elements' outer s, or in no orbital, as between the atoms. Most metals' empty p shells aren't projected on, so their neighbours' counts and shares take in part of that weight.", "The empty d shells of Sr and Ca are projected on for the shares, and not for the counts.", "The d shells of Sr and Ca are wide enough to take in part of the neighbours' states, so their weight at the Fermi level can be too high."], "structure": {"cell": {"a": 4.28, "c": 36.688}, "sites": [["Sr", "6c", 0, 0, 0.116], ["Ca", "3a", 0, 0, 0], ["Zn", "6c", 0, 0, 0.3887], ["Ge", "6c", 0, 0, 0.2772]], "relaxed_in": "r²SCAN+rVV10", "starting_structure": "a calculated one from the Alexandria database"}, "values": {"filled_shells": {"Zn 3d": {"electrons_per_atom": 10.0, "centre_eV": -7.78, "lower_mark_eV": -8.0, "upper_mark_eV": -7.5}, "Ge 4s": {"electrons_per_atom": 1.7, "centre_eV": -8.73, "lower_mark_eV": -10.0, "upper_mark_eV": -4.3}, "Ge 4p": {"electrons_per_atom": 4.3, "centre_eV": -2.43, "lower_mark_eV": -5.3, "upper_mark_eV": -0.9}}, "states_at_the_fermi_level_per_eV_per_atom": 0.32, "mean_states_per_eV_per_atom_in_ranges_from_the_fermi_level": {"−1.5 to 0 eV": 0.42, "−0.3 to 0 eV": 0.32, "0 to 0.3 eV": 0.31, "0 to 1.5 eV": 0.59}, "shares_at_the_fermi_level_percent": {"Sr 4d": 55, "Ca 3d": 10, "Ge 4p": 8, "Ge 4s": 1, "the rest": 26}, "states_at_the_fermi_level_per_eV_per_atom_of_its_element": {"Sr 4d": 0.62, "Ca 3d": 0.23, "Zn 3d": 0.003, "Ge 4s": 0.006, "Ge 4p": 0.093}}, "ground_state": {"method": "r²SCAN+rVV10", "program": "our DFT code", "energy_above_hull_meV_per_atom": 88, "magnetic_order": "none"}, "notes_on_the_results": {"notes": ["Within 1.5 eV of the Fermi level the density of states, per eV and atom and averaged over about 0.1 eV, is highest (0.79) at −1.25 eV. It stays above half of that from −2.38 to −1.12 eV, which reaches beyond those 1.5 eV. Within 1.5 eV of the Fermi level it is lowest (0.24) at −1.00 eV."]}, "run_times": {"this_property": ["Our DFT code, r²SCAN+rVV10 single point with density of states, 2 runs (7 atoms, 10×10×10 k-mesh, 18×18×18 k-mesh for the density of states): 37 s each on 16 vCPUs (AMD EPYC).", "Of these, the runs added for the analysis of the shells (methods run: r²SCAN+rVV10) used 9.9 vCPU-minutes.", "Of these, the runs added for the analysis of the Fermi level (methods run: r²SCAN+rVV10) used 9.9 vCPU-minutes.", "A calculation may also rest on runs that weren't added for it."]}}